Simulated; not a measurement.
{"formula": "ScAsO4", "space_group": "I4_1/amd", "property": "large polarons", "method": {"name": "r²SCAN, by Fröhlich's model and Feynman's solution of it, from the band masses, the Born charges and the vibrations at Γ", "program": "dft", "known_error": "In our tests on six simple semiconductors and halides, the electrons' coupling lay within 20% of the value that follows from measurements in five (listed by Devreese, arXiv:cond-mat/0004497) and was half of it in CuCl (whose measured phonon we took from memory), and holes, edges of d or f bands and compounds of Pb, Bi or Po weren't tested."}, "notes": ["Spin–orbit coupling is left out. Where the edge is made of the p, d or f levels of As, it can change a mass severalfold, and the other values change with the mass.", "Masses are in electron masses, at the polar phonons' energy from each band edge, and α is the Fröhlich coupling. The model leaves out short-range forces, which can trap a carrier whatever its α.", "The remaining notes are on the crystal's structure and ground state.", "The gap in r²SCAN is typically 20 to 30% too narrow, by our tests."], "values": {"electron_frohlich_coupling": 1.93, "electron_polaron_binding_meV": 145, "electron_polaron_mass_m_e": 0.84, "hole_frohlich_coupling": 4.48, "hole_polaron_binding_meV": 349, "hole_polaron_mass_m_e": null, "mean_longitudinal_polar_phonon_meV": 73}, "structure": {"origin_choice": 2, "cell": {"a": 6.726, "c": 6.119}, "sites": [["Sc", "4a", 0, 0.75, 0.125], ["As", "4b", 0, 0.25, 0.375], ["O", "16h", 0, 0.0632, 0.1917]], "relaxed_in": "r²SCAN", "starting_structure": "a calculated one from the Materials Project"}, "ground_state": {"method": "r²SCAN", "program": "dft", "energy_above_hull_meV_per_atom": 0, "magnetic_order": "none"}, "notes_on_the_results": {"notes": ["ε∞ is 3.84 and ε₀ is 12.7, and 1/ε∞ − 1/ε₀, as a mean over directions, is 0.182. The longitudinal polar modes that screen most lie between 52 and 116 meV.", "Electrons, at Γ: the conductivity mass is 0.58, and α uses ⟨√m⟩² = 0.58. Summed over the polar modes, α is 1.93, and with a mean phonon of 73 meV the length √(ħ/2mω) is 9.5 Å. The polaron is bound by 145 meV, and its mass is 0.84.", "Holes, at Γ: the conductivity mass is 2.7, and α uses ⟨√m⟩² = 3.2. Summed over the polar modes, α is 4.48, and with a mean phonon of 73 meV the length √(ħ/2mω) is 4.0 Å. The polaron is bound by 349 meV, and its mass is 17. With the band's anisotropy, the coupling is taken to add to the polaron's mass as α = 5.82 would in a round band. By direction and band, the masses run from about 1.7 to 10 or more, so one mass stands for them only roughly. The polaron's mass counts as no value, since at so strong a coupling it rises steeply with any error in α, and the carrier may trap itself. Another valley, 0.08 eV further from the gap, is left out."]}, "run_times": {"this_property": ["r²SCAN DFPT Γ-point phonons, permittivity and Born charges with their ground state (12 atoms, 4×4×4 k-mesh, 4×4×4 k-mesh for the field's response in a reduced basis): 1.8 min on 16 vCPUs (AMD EPYC).", "r²SCAN single point with band energies, 4 runs (12 atoms, 4×4×4 k-mesh): from 3 s (bands at 5 k-points) to 9 s (bands at 49 k-points) on 4 vCPUs, summing to 19 s.", "Together these used 30 vCPU-minutes."]}}